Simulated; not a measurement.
{"formula": "AlPO4", "space_group": "P3_121", "property": "dielectric response", "method": {"name": "r²SCAN perturbation theory, at 0 K", "program": "dft", "known_error": "In our tests against measurements, in r²SCAN, electronic permittivities of main-group and closed-shell compounds were typically 4% too high (65 crystals), and static ones under 20 were 4% off (85, mostly measured at room temperature)."}, "notes": ["The indices and the reflectance, at normal incidence, hold well below the gap and above the vibrations, and the polarisability is by Clausius and Mossotti's relation. A single permittivity is a mean over directions, and the single index and the reflectance follow from the mean electronic permittivity. The principal indices are listed lowest first, and the birefringence is their spread.", "Tensors have x along a and y in the plane of a and b, and a Born tensor is that of the atom at its site's listed position, with a row for each direction of the field. An element's sites are numbered in the structure's order.", "The listed frequencies are harmonic, at Γ and transverse, with each degenerate set given once. Stability away from Γ wasn't calculated.", "The static permittivity is for a cell that keeps its shape, so it leaves out any part from a piezoelectric strain.", "The remaining notes are on the crystal's structure and ground state.", "The gap in r²SCAN is typically 20 to 30% too narrow, by our tests."], "values": {"static_permittivity": 4.49, "electronic_permittivity": 2.32, "ionic_permittivity": 2.17, "refractive_index": 1.52, "principal_refractive_indices": [1.521, 1.521, 1.529], "birefringence": 0.009, "reflectance_below_the_gap": 0.043, "electronic_polarisability_Å3_per_formula_unit": 5.67, "static_permittivity_tensor": [[4.49, 0, 0], [0, 4.49, 0], [0, 0, 4.48]], "electronic_permittivity_tensor": [[2.31, 0, 0], [0, 2.31, 0], [0, 0, 2.34]], "born_charges_e": [{"site": "Al", "mean": 2.9, "tensor": [[2.55, 0, 0], [0, 3.19, -0.29], [0, 0.26, 2.97]]}, {"site": "P", "mean": 3.57, "tensor": [[3.27, 0, 0], [0, 3.79, -0.25], [0, 0.23, 3.66]]}, {"site": "O1", "mean": -1.62, "tensor": [[-1.19, -0.37, -0.24], [-0.32, -1.9, -0.73], [-0.2, -0.78, -1.77]]}, {"site": "O2", "mean": -1.62, "tensor": [[-1.35, -0.57, -0.35], [-0.54, -1.96, -0.62], [-0.29, -0.64, -1.55]]}], "infrared_active_frequencies_cm-1": [50, 109, 123, 150, 160, 197, 273, 307, 370, 414, 445, 460, 465, 494, 563, 652, 690, 705, 716, 750, 1093, 1098, 1104, 1106, 1130, 1229], "permittivity_that_each_adds": [0.0, 0.04, 0.01, 0.02, 0.18, 0.05, 0.16, 0.0, 0.19, 0.02, 0.08, 0.14, 0.36, 0.21, 0.0, 0.01, 0.05, 0.09, 0.0, 0.0, 0.01, 0.28, 0.18, 0.06, 0.02, 0.0], "other_optical_frequencies_cm-1": [164, 224, 334, 435, 459, 729, 1103, 1109], "highest_polar_longitudinal_frequency_cm-1": 1245}, "measured": ["Measured: electronic permittivity 2.32 (in the basal plane, optical value quoted from Weber's handbook).", "Measured: electronic permittivity 2.35 (along c, optical value quoted from Weber's handbook).", "Measured: refractive index 1.529 (berlinite, hexagonal, at 589 nm).", "Measured: refractive index 1.524 (berlinite, mean of ordinary and extraordinary indices, wavelength not clearly stated).", "Measured: refractive index 1.524 (berlinite, at 589 nm).", "Measured: static permittivity 4.55 (in the basal plane, two-terminal capacitance).", "Measured: static permittivity 4.48 (single crystal, along c, clamped)."], "structure": {"cell": {"a": 4.952, "c": 10.972}, "sites": [["Al", "3a", 0.4658, 0, "1/3"], ["P", "3b", 0.4659, 0, "5/6"], ["O", "6c", 0.1229, 0.7069, 0.2694], ["O", "6c", 0.1557, 0.7413, 0.7833]], "relaxed_in": "r²SCAN", "starting_structure": "a measured one from the Crystallography Open Database"}, "ground_state": {"method": "r²SCAN", "program": "dft", "energy_above_hull_meV_per_atom": 0, "magnetic_order": "none"}, "notes_on_the_results": {"notes": ["Of the 2.17 that the ions add to the mean permittivity, 0.36 comes from the vibration at 465 cm⁻¹ (kinetic energy 66% O and 25% Al), 0.28 from that at 1098 cm⁻¹ (68% O and 31% P) and 0.21 from that at 494 cm⁻¹ (68% O and 25% Al). The lowest vibration that adds 0.1 or more is at 160 cm⁻¹ (67% O, 17% P and 16% Al), and adds 0.18. The polar vibrations' mean frequency, weighted by what each adds and taken over inverse squares, is 360 cm⁻¹. That leaves out those under 160 cm⁻¹, which together add only 0.07.", "The lowest optical vibration's kinetic energy is 66% O, 18% P and 15% Al, and the highest one's 66% O and 33% P."]}, "run_times": {"this_property": ["r²SCAN DFPT Γ-point phonons, permittivity and Born charges with their ground state (18 atoms, 75 k-points, further k-points of its own for the field's response): 34 s on 16 vCPUs (AMD EPYC)."]}}